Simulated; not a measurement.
{"series": "XPS lines: NH₂, at the dangling bond that H102 leaves in a stack of HfO₂/SiO₂ on Si(001), and in stacks of the same bonding, by the channel's share of Ge", "what_changes": "the channel's share of Ge. The atom with the hole differs too, as each member says", "about": "These values are gathered from the members' own records, and the series may have further members that aren't given here. A pair of members is compared in the methods that have both. The methods disagree on it if two put it in opposite orders, each by more than any stated margin, and it's otherwise too close to tell if one is within that margin. Signs are counted likewise. A percentage is null where the mean size is within the margin. Agreement between methods doesn't show that they're right.", "quantities": [{"quantity": "the added atom's N 1s binding energy from the valence edge of the first layer, in eV, with the defect in charge 0", "methods_and_checks": [{"for": ["0%: a dangling bond on Si, backed by two Si and one O, with NH₂ (built at H102), 0.2 Å into the amorphous SiO₂ from interface 1: N290, added, with bonds to two H and one Si"], "about": "XPS binding energies by ΔSCF in VASP 6.6.1, with plane waves to 420 eV and PAW potentials, in the screened hybrid HSE06, the meta-GGA r²SCAN and the GGA PBEsol, each self-consistent. A binding energy is the total energy with one core electron taken from one atom, less the ground state's, with the atoms held. The valence electrons relax about the hole. The hole is spherical and has no spin, and the other core electrons are frozen, so there are no multiplets, spin–orbit splittings, satellites or widths. The structures were relaxed beforehand in our DFT code's HSE06. The runs have the one k-point (¼, ¼, ¼). The electron leaves the cell, and the hole's periodic images are removed by this study's own solution of Komsa and Pasquarello's model, with the layers' calculated optical permittivities. That leaves a lone hole at its nearest interface, with the thick layer on each side going on for ever, and with any layer of under 8.5 Å between them as it is. No layer has free carriers. The defect has the lowest form that a search found near its site, from starts that were built by rule or proposed by learned potentials. It's named as it was built, and its bonds show what it became. Only a few of the added and near atoms have a hole. Most near ones were picked for a bond to an added atom or for the largest change of their potential in our DFT code, so they aren't typical. Each charge has the spin that a search for lower electronic states found in our DFT code, and keeps it with the hole. Of the charges that stayed at the defect, those given are up to three that HSE06 has lowest as the Fermi level crosses the gap of Si, with the one at its top, and the neutral one of a bare O vacancy. None under −4 was tried, and those over +4 only for some impurities and added protons. The defect's own images are removed by that model too, with static permittivities, and its cell is lined up with the clean stack at the far atoms. Each binding energy is calculated as a difference from the same line in a gas, and put on an absolute scale by the measured N 1s at 405.56 eV in NH₃ (as given in Huang, J. Chem. Theory Comput., 20, 7990, 2024). A shift uses no measured value. The valence edge of Si is its bulk's, at the layer's middle in the clean stack, in each functional's own bands, and a crystal's includes spin–orbit coupling. Its distance from this cell's last filled level is our DFT code's, with r²SCAN's for PBEsol. A measurement from the Fermi level is higher by that level's height over the edge. Against measurements, this study's HSE06 values (r²SCAN's at metals) were off on average by 0.32 eV (28.4%) in 55 shifts of atoms at interfaces or defects (with the right sign in 50 of the 51 of 0.3 eV or more), 0.33 eV (12.1%) in 16 shifts between layers (with the right sign in 16 of the 16 of 0.3 eV or more) and 0.42 eV (42% of a typical shift of 1 eV) in 38 lines counted from another element's or from a metal's Fermi level. Our marks are 25% with nine right signs in ten for each of the first two groups, and 0.5 eV for the third. By those, the first misses. Without GeO₂'s values, whose miss led us to change Ge's PAW file, the first group was 0.29 eV (26.6%) off, and the first misses. 49 more measured values have no calculated one. A measured peak's assignment to a bonding is itself often inferred, and some were measured on another shell, as Ga's and Ge's 3d. As a test of the frozen core, HSE06's shifts between gas molecules were set against all-electron ΔSCF in PySCF: N 1s was, on average over 5 shifts, 0.07 eV (2%) off. Each value is one atom's, in one small model, and atoms of one bonding differ by a few tenths of an eV in a glass. The core is frozen but for the hole."}, {"for": ["25%: a dangling bond on Si, backed by one Ge, one O and one Si, with NH₂ (built at H102), 0.3 Å into the amorphous SiO₂ from interface 1: N290, added, with bonds to two H and one Si"], "about": "XPS binding energies by ΔSCF in VASP 6.6.1, with plane waves to 420 eV and PAW potentials, in the screened hybrid HSE06, the meta-GGA r²SCAN and the GGA PBEsol, each self-consistent. A binding energy is the total energy with one core electron taken from one atom, less the ground state's, with the atoms held. The valence electrons relax about the hole. The hole is spherical and has no spin, and the other core electrons are frozen, so there are no multiplets, spin–orbit splittings, satellites or widths. The structures were relaxed beforehand in our DFT code's HSE06. The runs have the one k-point (¼, ¼, ¼). The electron leaves the cell, and the hole's periodic images are removed by this study's own solution of Komsa and Pasquarello's model, with the layers' calculated optical permittivities. That leaves a lone hole at its nearest interface, with the thick layer on each side going on for ever, and with any layer of under 8.5 Å between them as it is. No layer has free carriers. The defect has the lowest form that a search found near its site, from starts that were built by rule or proposed by learned potentials. It's named as it was built, and its bonds show what it became. Only a few of the added and near atoms have a hole. Most near ones were picked for a bond to an added atom or for the largest change of their potential in our DFT code, so they aren't typical. Each charge has the spin that a search for lower electronic states found in our DFT code, and keeps it with the hole. Of the charges that stayed at the defect, those given are up to three that HSE06 has lowest as the Fermi level crosses the gap of Si₀.₇₅Ge₀.₂₅, with the one at its top, and the neutral one of a bare O vacancy. None under −4 was tried, and those over +4 only for some impurities and added protons. The defect's own images are removed by that model too, with static permittivities, and its cell is lined up with the clean stack at the far atoms. Each binding energy is calculated as a difference from the same line in a gas, and put on an absolute scale by the measured N 1s at 405.56 eV in NH₃ (as given in Huang, J. Chem. Theory Comput., 20, 7990, 2024). A shift uses no measured value. The valence edge of Si₀.₇₅Ge₀.₂₅ is its bulk's, at the layer's middle in the clean stack, in each functional's own bands, and a crystal's includes spin–orbit coupling. Its distance from this cell's last filled level is our DFT code's, with r²SCAN's for PBEsol. A measurement from the Fermi level is higher by that level's height over the edge. Against measurements, this study's HSE06 values (r²SCAN's at metals) were off on average by 0.32 eV (28.4%) in 55 shifts of atoms at interfaces or defects (with the right sign in 50 of the 51 of 0.3 eV or more), 0.33 eV (12.1%) in 16 shifts between layers (with the right sign in 16 of the 16 of 0.3 eV or more) and 0.42 eV (42% of a typical shift of 1 eV) in 38 lines counted from another element's or from a metal's Fermi level. Our marks are 25% with nine right signs in ten for each of the first two groups, and 0.5 eV for the third. By those, the first misses. Without GeO₂'s values, whose miss led us to change Ge's PAW file, the first group was 0.29 eV (26.6%) off, and the first misses. 49 more measured values have no calculated one. A measured peak's assignment to a bonding is itself often inferred, and some were measured on another shell, as Ga's and Ge's 3d. As a test of the frozen core, HSE06's shifts between gas molecules were set against all-electron ΔSCF in PySCF: N 1s was, on average over 5 shifts, 0.07 eV (2%) off. Each value is one atom's, in one small model, and atoms of one bonding differ by a few tenths of an eV in a glass. The core is frozen but for the hole."}], "members": [{"member": "0%: a dangling bond on Si, backed by two Si and one O, with NH₂ (built at H102), 0.2 Å into the amorphous SiO₂ from interface 1: N290, added, with bonds to two H and one Si", "HSE06": 397.45, "r²SCAN": 397.74, "PBEsol": 397.89}, {"member": "25%: a dangling bond on Si, backed by one Ge, one O and one Si, with NH₂ (built at H102), 0.3 Å into the amorphous SiO₂ from interface 1: N290, added, with bonds to two H and one Si", "HSE06": 397.7, "r²SCAN": 397.97, "PBEsol": 398.1}], "agreement": {"margin": 0.1, "all methods": {"on_each_member's_sign": {"agree": 2, "disagree": 0}, "on_each_pair's_order": {"agree": 1, "disagree": 0}}, "r²SCAN against HSE06": {"on_each_member's_sign": {"agree": 2, "disagree": 0}, "on_each_pair's_order": {"agree": 1, "disagree": 0}, "mean_difference": 0.28, "mean_absolute_difference_as_percent_of_the_mean_size": 0.1, "mean_absolute_difference_in_changes_between_members_as_percent_of_their_mean_size": 8.0}, "PBEsol against HSE06": {"on_each_member's_sign": {"agree": 2, "disagree": 0}, "on_each_pair's_order": {"agree": 1, "disagree": 0}, "mean_difference": 0.42, "mean_absolute_difference_as_percent_of_the_mean_size": 0.1, "mean_absolute_difference_in_changes_between_members_as_percent_of_their_mean_size": 16.0}}}, {"quantity": "the change that the defect makes in an atom's O 1s binding energy, in eV, with the defect in charge 0", "methods_and_checks": [{"for": ["0%: a dangling bond on Si, backed by two Si and one O, with NH₂ (built at H102), 0.2 Å into the amorphous SiO₂ from interface 1: O205, 3.4 Å from the defect's centre, with bonds to two Si"], "about": "XPS binding energies by ΔSCF in VASP 6.6.1, with plane waves to 420 eV and PAW potentials, in the screened hybrid HSE06, the meta-GGA r²SCAN and the GGA PBEsol, each self-consistent. A binding energy is the total energy with one core electron taken from one atom, less the ground state's, with the atoms held. The valence electrons relax about the hole. The hole is spherical and has no spin, and the other core electrons are frozen, so there are no multiplets, spin–orbit splittings, satellites or widths. The structures were relaxed beforehand in our DFT code's HSE06. The runs have the one k-point (¼, ¼, ¼). The electron leaves the cell, and the hole's periodic images are removed by this study's own solution of Komsa and Pasquarello's model, with the layers' calculated optical permittivities. That leaves a lone hole at its nearest interface, with the thick layer on each side going on for ever, and with any layer of under 8.5 Å between them as it is. No layer has free carriers. The defect has the lowest form that a search found near its site, from starts that were built by rule or proposed by learned potentials. It's named as it was built, and its bonds show what it became. Only a few of the added and near atoms have a hole. Most near ones were picked for a bond to an added atom or for the largest change of their potential in our DFT code, so they aren't typical. Each charge has the spin that a search for lower electronic states found in our DFT code, and keeps it with the hole. Of the charges that stayed at the defect, those given are up to three that HSE06 has lowest as the Fermi level crosses the gap of Si, with the one at its top, and the neutral one of a bare O vacancy. None under −4 was tried, and those over +4 only for some impurities and added protons. The defect's own images are removed by that model too, with static permittivities, and its cell is lined up with the clean stack at the far atoms. Each binding energy is calculated as a difference from the same line in a gas, and put on an absolute scale by the measured O 1s at 539.9 eV in H₂O (as given in Huang, J. Chem. Theory Comput., 20, 7990, 2024). A shift uses no measured value. The valence edge of Si is its bulk's, at the layer's middle in the clean stack, in each functional's own bands, and a crystal's includes spin–orbit coupling. Its distance from this cell's last filled level is our DFT code's, with r²SCAN's for PBEsol. A measurement from the Fermi level is higher by that level's height over the edge. Against measurements, this study's HSE06 values (r²SCAN's at metals) were off on average by 0.32 eV (28.4%) in 55 shifts of atoms at interfaces or defects (with the right sign in 50 of the 51 of 0.3 eV or more), 0.33 eV (12.1%) in 16 shifts between layers (with the right sign in 16 of the 16 of 0.3 eV or more) and 0.42 eV (42% of a typical shift of 1 eV) in 38 lines counted from another element's or from a metal's Fermi level. Our marks are 25% with nine right signs in ten for each of the first two groups, and 0.5 eV for the third. By those, the first misses. Without GeO₂'s values, whose miss led us to change Ge's PAW file, the first group was 0.29 eV (26.6%) off, and the first misses. 49 more measured values have no calculated one. A measured peak's assignment to a bonding is itself often inferred, and some were measured on another shell, as Ga's and Ge's 3d. Of the shifts in the first two groups, O's 12 were 0.50 eV (32.1%) off. As a test of the frozen core, HSE06's shifts between gas molecules were set against all-electron ΔSCF in PySCF: O 1s was, on average over 15 shifts, 0.02 eV (1%) off. Each value is one atom's, in one small model, and atoms of one bonding differ by a few tenths of an eV in a glass. The core is frozen but for the hole."}, {"for": ["25%: a dangling bond on Si, backed by one Ge, one O and one Si, with NH₂ (built at H102), 0.3 Å into the amorphous SiO₂ from interface 1: O205, 3.3 Å from the defect's centre, with bonds to two Si"], "about": "XPS binding energies by ΔSCF in VASP 6.6.1, with plane waves to 420 eV and PAW potentials, in the screened hybrid HSE06, the meta-GGA r²SCAN and the GGA PBEsol, each self-consistent. A binding energy is the total energy with one core electron taken from one atom, less the ground state's, with the atoms held. The valence electrons relax about the hole. The hole is spherical and has no spin, and the other core electrons are frozen, so there are no multiplets, spin–orbit splittings, satellites or widths. The structures were relaxed beforehand in our DFT code's HSE06. The runs have the one k-point (¼, ¼, ¼). The electron leaves the cell, and the hole's periodic images are removed by this study's own solution of Komsa and Pasquarello's model, with the layers' calculated optical permittivities. That leaves a lone hole at its nearest interface, with the thick layer on each side going on for ever, and with any layer of under 8.5 Å between them as it is. No layer has free carriers. The defect has the lowest form that a search found near its site, from starts that were built by rule or proposed by learned potentials. It's named as it was built, and its bonds show what it became. Only a few of the added and near atoms have a hole. Most near ones were picked for a bond to an added atom or for the largest change of their potential in our DFT code, so they aren't typical. Each charge has the spin that a search for lower electronic states found in our DFT code, and keeps it with the hole. Of the charges that stayed at the defect, those given are up to three that HSE06 has lowest as the Fermi level crosses the gap of Si₀.₇₅Ge₀.₂₅, with the one at its top, and the neutral one of a bare O vacancy. None under −4 was tried, and those over +4 only for some impurities and added protons. The defect's own images are removed by that model too, with static permittivities, and its cell is lined up with the clean stack at the far atoms. Each binding energy is calculated as a difference from the same line in a gas, and put on an absolute scale by the measured O 1s at 539.9 eV in H₂O (as given in Huang, J. Chem. Theory Comput., 20, 7990, 2024). A shift uses no measured value. The valence edge of Si₀.₇₅Ge₀.₂₅ is its bulk's, at the layer's middle in the clean stack, in each functional's own bands, and a crystal's includes spin–orbit coupling. Its distance from this cell's last filled level is our DFT code's, with r²SCAN's for PBEsol. A measurement from the Fermi level is higher by that level's height over the edge. Against measurements, this study's HSE06 values (r²SCAN's at metals) were off on average by 0.32 eV (28.4%) in 55 shifts of atoms at interfaces or defects (with the right sign in 50 of the 51 of 0.3 eV or more), 0.33 eV (12.1%) in 16 shifts between layers (with the right sign in 16 of the 16 of 0.3 eV or more) and 0.42 eV (42% of a typical shift of 1 eV) in 38 lines counted from another element's or from a metal's Fermi level. Our marks are 25% with nine right signs in ten for each of the first two groups, and 0.5 eV for the third. By those, the first misses. Without GeO₂'s values, whose miss led us to change Ge's PAW file, the first group was 0.29 eV (26.6%) off, and the first misses. 49 more measured values have no calculated one. A measured peak's assignment to a bonding is itself often inferred, and some were measured on another shell, as Ga's and Ge's 3d. Of the shifts in the first two groups, O's 12 were 0.50 eV (32.1%) off. As a test of the frozen core, HSE06's shifts between gas molecules were set against all-electron ΔSCF in PySCF: O 1s was, on average over 15 shifts, 0.02 eV (1%) off. Each value is one atom's, in one small model, and atoms of one bonding differ by a few tenths of an eV in a glass. The core is frozen but for the hole."}], "members": [{"member": "0%: a dangling bond on Si, backed by two Si and one O, with NH₂ (built at H102), 0.2 Å into the amorphous SiO₂ from interface 1: O205, 3.4 Å from the defect's centre, with bonds to two Si", "HSE06": 0.1, "r²SCAN": 0.1, "PBEsol": 0.11}, {"member": "25%: a dangling bond on Si, backed by one Ge, one O and one Si, with NH₂ (built at H102), 0.3 Å into the amorphous SiO₂ from interface 1: O205, 3.3 Å from the defect's centre, with bonds to two Si", "HSE06": 0.1, "r²SCAN": 0.09, "PBEsol": 0.11}], "agreement": {"margin": 0.1, "all methods": {"on_each_member's_sign": {"agree": 0, "disagree": 0, "too_close_to_tell": 2}, "on_each_pair's_order": {"agree": 0, "disagree": 0, "too_close_to_tell": 1}}, "r²SCAN against HSE06": {"on_each_member's_sign": {"agree": 0, "disagree": 0, "too_close_to_tell": 2}, "on_each_pair's_order": {"agree": 0, "disagree": 0, "too_close_to_tell": 1}, "mean_difference": -0.005, "mean_absolute_difference_as_percent_of_the_mean_size": null, "mean_absolute_difference_in_changes_between_members_as_percent_of_their_mean_size": null}, "PBEsol against HSE06": {"on_each_member's_sign": {"agree": 0, "disagree": 0, "too_close_to_tell": 2}, "on_each_pair's_order": {"agree": 0, "disagree": 0, "too_close_to_tell": 1}, "mean_difference": 0.01, "mean_absolute_difference_as_percent_of_the_mean_size": null, "mean_absolute_difference_in_changes_between_members_as_percent_of_their_mean_size": null}}}, {"quantity": "the change that the defect makes in an atom's Si 2p binding energy, in eV, with the defect in charge 0", "methods_and_checks": [{"for": ["0%: a dangling bond on Si, backed by two Si and one O, with NH₂ (built at H102), 0.2 Å into the amorphous SiO₂ from interface 1: Si91, bonded to the added N, with bonds to two Si, one N and one O"], "about": "XPS binding energies by ΔSCF in VASP 6.6.1, with plane waves to 420 eV and PAW potentials, in the screened hybrid HSE06, the meta-GGA r²SCAN and the GGA PBEsol, each self-consistent. A binding energy is the total energy with one core electron taken from one atom, less the ground state's, with the atoms held. The valence electrons relax about the hole. The hole is spherical and has no spin, and the other core electrons are frozen, so there are no multiplets, spin–orbit splittings, satellites or widths. The structures were relaxed beforehand in our DFT code's HSE06. The runs have the one k-point (¼, ¼, ¼). The electron leaves the cell, and the hole's periodic images are removed by this study's own solution of Komsa and Pasquarello's model, with the layers' calculated optical permittivities. That leaves a lone hole at its nearest interface, with the thick layer on each side going on for ever, and with any layer of under 8.5 Å between them as it is. No layer has free carriers. The defect has the lowest form that a search found near its site, from starts that were built by rule or proposed by learned potentials. It's named as it was built, and its bonds show what it became. Only a few of the added and near atoms have a hole. Most near ones were picked for a bond to an added atom or for the largest change of their potential in our DFT code, so they aren't typical. Each charge has the spin that a search for lower electronic states found in our DFT code, and keeps it with the hole. Of the charges that stayed at the defect, those given are up to three that HSE06 has lowest as the Fermi level crosses the gap of Si, with the one at its top, and the neutral one of a bare O vacancy. None under −4 was tried, and those over +4 only for some impurities and added protons. The defect's own images are removed by that model too, with static permittivities, and its cell is lined up with the clean stack at the far atoms. Each binding energy is calculated as a difference from the same line in a gas, and put on an absolute scale by the measured Si 2p at 107.3 eV in SiH₄ (as given in Ozaki, arXiv:1607.05544, 2016). A shift uses no measured value. The valence edge of Si is its bulk's, at the layer's middle in the clean stack, in each functional's own bands, and a crystal's includes spin–orbit coupling. Its distance from this cell's last filled level is our DFT code's, with r²SCAN's for PBEsol. A measurement from the Fermi level is higher by that level's height over the edge. Against measurements, this study's HSE06 values (r²SCAN's at metals) were off on average by 0.32 eV (28.4%) in 55 shifts of atoms at interfaces or defects (with the right sign in 50 of the 51 of 0.3 eV or more), 0.33 eV (12.1%) in 16 shifts between layers (with the right sign in 16 of the 16 of 0.3 eV or more) and 0.42 eV (42% of a typical shift of 1 eV) in 38 lines counted from another element's or from a metal's Fermi level. Our marks are 25% with nine right signs in ten for each of the first two groups, and 0.5 eV for the third. By those, the first misses. Without GeO₂'s values, whose miss led us to change Ge's PAW file, the first group was 0.29 eV (26.6%) off, and the first misses. 49 more measured values have no calculated one. A measured peak's assignment to a bonding is itself often inferred, and some were measured on another shell, as Ga's and Ge's 3d. Of the shifts in the first two groups, Si's 36 were 0.20 eV (10.8%) off. As a test of the frozen core, HSE06's shifts between gas molecules were set against all-electron ΔSCF in PySCF: Si 2p was, on average over 5 shifts, 0.26 eV (12%) too large. Each value is one atom's, in one small model, and atoms of one bonding differ by a few tenths of an eV in a glass. The core is frozen but for the hole."}, {"for": ["25%: a dangling bond on Si, backed by one Ge, one O and one Si, with NH₂ (built at H102), 0.3 Å into the amorphous SiO₂ from interface 1: Si91, bonded to the added N, with bonds to one Ge, one N, one O and one Si"], "about": "XPS binding energies by ΔSCF in VASP 6.6.1, with plane waves to 420 eV and PAW potentials, in the screened hybrid HSE06, the meta-GGA r²SCAN and the GGA PBEsol, each self-consistent. A binding energy is the total energy with one core electron taken from one atom, less the ground state's, with the atoms held. The valence electrons relax about the hole. The hole is spherical and has no spin, and the other core electrons are frozen, so there are no multiplets, spin–orbit splittings, satellites or widths. The structures were relaxed beforehand in our DFT code's HSE06. The runs have the one k-point (¼, ¼, ¼). The electron leaves the cell, and the hole's periodic images are removed by this study's own solution of Komsa and Pasquarello's model, with the layers' calculated optical permittivities. That leaves a lone hole at its nearest interface, with the thick layer on each side going on for ever, and with any layer of under 8.5 Å between them as it is. No layer has free carriers. The defect has the lowest form that a search found near its site, from starts that were built by rule or proposed by learned potentials. It's named as it was built, and its bonds show what it became. Only a few of the added and near atoms have a hole. Most near ones were picked for a bond to an added atom or for the largest change of their potential in our DFT code, so they aren't typical. Each charge has the spin that a search for lower electronic states found in our DFT code, and keeps it with the hole. Of the charges that stayed at the defect, those given are up to three that HSE06 has lowest as the Fermi level crosses the gap of Si₀.₇₅Ge₀.₂₅, with the one at its top, and the neutral one of a bare O vacancy. None under −4 was tried, and those over +4 only for some impurities and added protons. The defect's own images are removed by that model too, with static permittivities, and its cell is lined up with the clean stack at the far atoms. Each binding energy is calculated as a difference from the same line in a gas, and put on an absolute scale by the measured Si 2p at 107.3 eV in SiH₄ (as given in Ozaki, arXiv:1607.05544, 2016). A shift uses no measured value. The valence edge of Si₀.₇₅Ge₀.₂₅ is its bulk's, at the layer's middle in the clean stack, in each functional's own bands, and a crystal's includes spin–orbit coupling. Its distance from this cell's last filled level is our DFT code's, with r²SCAN's for PBEsol. A measurement from the Fermi level is higher by that level's height over the edge. Against measurements, this study's HSE06 values (r²SCAN's at metals) were off on average by 0.32 eV (28.4%) in 55 shifts of atoms at interfaces or defects (with the right sign in 50 of the 51 of 0.3 eV or more), 0.33 eV (12.1%) in 16 shifts between layers (with the right sign in 16 of the 16 of 0.3 eV or more) and 0.42 eV (42% of a typical shift of 1 eV) in 38 lines counted from another element's or from a metal's Fermi level. Our marks are 25% with nine right signs in ten for each of the first two groups, and 0.5 eV for the third. By those, the first misses. Without GeO₂'s values, whose miss led us to change Ge's PAW file, the first group was 0.29 eV (26.6%) off, and the first misses. 49 more measured values have no calculated one. A measured peak's assignment to a bonding is itself often inferred, and some were measured on another shell, as Ga's and Ge's 3d. Of the shifts in the first two groups, Si's 36 were 0.20 eV (10.8%) off. As a test of the frozen core, HSE06's shifts between gas molecules were set against all-electron ΔSCF in PySCF: Si 2p was, on average over 5 shifts, 0.26 eV (12%) too large. Each value is one atom's, in one small model, and atoms of one bonding differ by a few tenths of an eV in a glass. The core is frozen but for the hole."}], "members": [{"member": "0%: a dangling bond on Si, backed by two Si and one O, with NH₂ (built at H102), 0.2 Å into the amorphous SiO₂ from interface 1: Si91, bonded to the added N, with bonds to two Si, one N and one O", "HSE06": 0.14, "r²SCAN": 0.14, "PBEsol": 0.12}, {"member": "25%: a dangling bond on Si, backed by one Ge, one O and one Si, with NH₂ (built at H102), 0.3 Å into the amorphous SiO₂ from interface 1: Si91, bonded to the added N, with bonds to one Ge, one N, one O and one Si", "HSE06": 0.15, "r²SCAN": 0.15, "PBEsol": 0.13}], "agreement": {"margin": 0.1, "all methods": {"on_each_member's_sign": {"agree": 2, "disagree": 0}, "on_each_pair's_order": {"agree": 0, "disagree": 0, "too_close_to_tell": 1}}, "r²SCAN against HSE06": {"on_each_member's_sign": {"agree": 2, "disagree": 0}, "on_each_pair's_order": {"agree": 0, "disagree": 0, "too_close_to_tell": 1}, "mean_difference": 0.0, "mean_absolute_difference_as_percent_of_the_mean_size": 0.0, "mean_absolute_difference_in_changes_between_members_as_percent_of_their_mean_size": null}, "PBEsol against HSE06": {"on_each_member's_sign": {"agree": 2, "disagree": 0}, "on_each_pair's_order": {"agree": 0, "disagree": 0, "too_close_to_tell": 1}, "mean_difference": -0.02, "mean_absolute_difference_as_percent_of_the_mean_size": 13.8, "mean_absolute_difference_in_changes_between_members_as_percent_of_their_mean_size": null}}}]}